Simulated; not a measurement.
{"formula": "Y2PdZn2", "space_group": "C2/m", "property": "electric field gradients and quadrupole couplings", "method": {"name": "r²SCAN", "program": "our DFT code", "known_error": "In our tests on 74 crystals, 83 quadrupole couplings of various elements lay typically 10% from the measured ones, and within 25% four times in five, though small ones can be far off."}, "notes": ["The gradients are for atoms at rest. Vzz is the tensor's principal value of largest size. A coupling is the size of eQVzz/h, for the isotope's tabulated quadrupole moment Q (Stone, IAEA, INDC(NDS)-0833, 2021). A site's number counts its element's sites in the structure's order.", "The gradient at Pd is what is left of large parts that cancel. In our repeats of gradients over 0.3 × 10²¹ V/m² that passed our other checks, our DFT code's and VASP's sizes differed by over a quarter at 3 of 36 sites of Pd and 12 of 55 of Pt."], "caution": "Some of these results are doubtful; see the notes after them.", "structure": {"cell": {"a": 10.038, "b": 4.387, "c": 10.539, "beta": 114.27}, "sites": [["Y", "4i", 0.0118, 0, 0.3352], ["Y", "4i", 0.1951, 0, 0.1148], ["Pd", "4i", 0.2776, 0, 0.6619], ["Zn", "4i", 0.3556, 0, 0.4416], ["Zn", "4i", 0.4857, 0, 0.1124]], "relaxed_in": "r²SCAN", "starting_structure": "a calculated one from the Alexandria database"}, "values": {"sites": {"Y1": {"Vzz_1e21_V_per_m2": 2.1, "asymmetry": 0.58}, "Y2": {"Vzz_1e21_V_per_m2": 4.64, "asymmetry": 0.26}, "Pd": {"Vzz_1e21_V_per_m2": 9.59, "asymmetry": 0.08, "isotope": "105Pd", "quadrupole_coupling_size_MHz": 153, "highest_NQR_line_MHz": 45.9}, "Zn1": {"Vzz_1e21_V_per_m2": 4.18, "asymmetry": 0.5, "Vzz_axis": "towards a neighbouring Pd", "isotope": "67Zn", "quadrupole_coupling_size_MHz": 12.3, "highest_NQR_line_MHz": 3.54}, "Zn2": {"Vzz_1e21_V_per_m2": 4.23, "asymmetry": 0.93, "Vzz_axis": "at 47° to its shortest bond (to Zn)", "isotope": "67Zn", "quadrupole_coupling_size_MHz": 12.5, "highest_NQR_line_MHz": 3.34}}}, "ground_state": {"method": "r²SCAN", "program": "our DFT code", "energy_above_hull_meV_per_atom": 61, "magnetic_order": "none"}, "notes_on_the_results": {"notes": ["At Y1, Y2 and Pd, a coarser mesh of k-points may change the gradient by up to a quarter, or by 0.04 × 10²¹ V/m² where it is small.", "Where the asymmetry is near 1, Vzz's sign and axis say little."]}, "run_times": {"this_property": ["Our DFT code, r²SCAN single point with electric field gradients, 2 runs (10 atoms): 26 s (960 k-points) and 34 s (1,920 k-points) on 16 vCPUs (AMD EPYC)."]}}